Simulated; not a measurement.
{"formula": "LaGeI", "space_group": "P-3m1", "property": "orbital make-up of the electronic states", "method": {"name": "r²SCAN+rVV10, with Löwdin's projections of the states", "program": "our DFT code", "known_error": "In our tests on 61 crystals, our DFT code and VASP agreed within 0.05 eV on a centre and 1 point on a share nine times in ten, but another choice of orbitals often changes a share by 10 to 60% of itself, and typically moves a centre by 0.1 eV, or by 0.3 for an early metal's d and 0.7 for a metal's p."}, "notes": ["Our DFT code projects the states on free atoms' orbitals, made orthogonal by Löwdin's method, and our own script averages over energy, so counts and shares are approximate.", "A shell's centre is the mean energy of the middle 80% of its filled states, over all its element's atoms, and its marks are the means around their 10% and 90% points. Its count includes its share of the bonds, so a formally empty shell has one too.", "Energies are from the Fermi level, and states are counted down to −12 eV, or −17 for La 5d, Ge 4s, Ge 4p and I 5p. A shell may have gaps between its marks, so its centre is a mean and needn't be a level. Weight in a distant band can pull a mark far out, and the centre too.", "Densities of states are of both spins, and are converged to about 5%, except beside narrow peaks and in dips. Those at the Fermi level are averaged over about 0.1 eV, so beside a steep edge they take in its tail.", "The rest of the states lies in shells that aren't named, such as most elements' outer s, or in no orbital, as between the atoms. Most metals' empty p shells aren't projected on, so their neighbours' counts and shares take in part of that weight.", "The d shell of La is wide enough to take in part of the neighbours' states, so its weight in the filled states and at the Fermi level can be too high.", "The f shell of La is empty in the free atom, so its count is mixed in from other states, and its weight in the filled states and at the Fermi level depends much on the projection.", "These states are calculated without spin–orbit coupling, which would split I 5p."], "values": {"filled_shells": {"La 5d": {"electrons_per_atom": 2.1, "centre_eV": null, "lower_mark_eV": null, "upper_mark_eV": -0.6}, "La 4f": {"electrons_per_atom": 0.2, "centre_eV": -2.08, "lower_mark_eV": -4.9, "upper_mark_eV": -0.3}, "Ge 4s": {"electrons_per_atom": 1.3, "centre_eV": -8.76, "lower_mark_eV": -11.2, "upper_mark_eV": -2.6}, "Ge 4p": {"electrons_per_atom": 2.7, "centre_eV": null, "lower_mark_eV": null, "upper_mark_eV": -1.1}, "I 5p": {"electrons_per_atom": 5.2, "centre_eV": -3.95, "lower_mark_eV": -4.8, "upper_mark_eV": -3.2}}, "states_at_the_fermi_level_per_eV_per_atom": 0.36, "mean_states_per_eV_per_atom_in_ranges_from_the_fermi_level": {"−1.5 to 0 eV": 0.32, "−0.3 to 0 eV": 0.19, "0 to 0.3 eV": 0.37, "0 to 1.5 eV": 0.74}, "shares_at_the_fermi_level_percent": {"La 5d": 52, "Ge 4p": 25, "La 4f": 12, "I 5p": 4, "Ge 4s": 3, "the rest": 4}, "states_at_the_fermi_level_per_eV_per_atom_of_its_element": {"La 5d": 0.57, "La 4f": 0.13, "Ge 4s": 0.034, "Ge 4p": 0.27, "I 5p": 0.047}}, "structure": {"cell": {"a": 4.39, "c": 11.65}, "sites": [["La", "2c", 0, 0, 0.1751], ["Ge", "2d", "1/3", "2/3", 0.0103], ["I", "2d", "1/3", "2/3", 0.6444]], "relaxed_in": "r²SCAN+rVV10", "starting_structure": "a calculated one from the Materials Project"}, "ground_state": {"method": "r²SCAN+rVV10", "program": "our DFT code", "energy_above_hull_meV_per_atom": 9, "magnetic_order": "none"}, "notes_on_the_results": {"notes": ["Part of La 5d lies far down, among the s bands, which pull its lower mark down to −8.9 eV, and can pull its centre too, which comes out at −2.98 eV, so neither is given as a value.", "Part of Ge 4p lies far down, among the s bands, which pull its lower mark down to −7.9 eV, and can pull its centre too, which comes out at −3.36 eV, so neither is given as a value.", "Within 1.5 eV of the Fermi level the density of states, per eV and atom and averaged over about 0.1 eV, is highest (2.75) at the upper end of that range. Within 1.5 eV of the Fermi level it is lowest (0.12) at −0.25 eV."]}, "run_times": {"this_property": ["Our DFT code, r²SCAN+rVV10 single point with density of states (6 atoms, 243 k-points, 1,734-point k-mesh for the density of states): 16 s on 16 vCPUs (AMD EPYC)."]}}